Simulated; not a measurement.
{"formula": "AuPS2", "space_group": "Cm", "property": "band gap under pressure", "method": {"name": "r²SCAN+rVV10, from cells of slightly less and more volume with the shape and atoms relaxed, at 0 K", "program": "dft", "known_error": "In our tests of r²SCAN on nine mostly stiff crystals without moments, the gap's dE/d ln V was on average 1.0 eV from the measured one and its dE/dP 7 meV per GPa, though a soft crystal's error per GPa can be many times that."}, "notes": ["Its molecules, chains or layers are only weakly bound to one another, so the modulus, and any slope per GPa, is rough.", "The slopes leave out spin–orbit coupling, which can change them."], "caution": "Some of these results are doubtful; see the notes after them.", "structure": {"cell": {"a": 11.543, "b": 3.591, "c": 4.294, "beta": 103.3}, "sites": [["Au", "2a", 0, 0, 0], ["P", "2a", 0.4394, 0, 0.2854], ["S", "2a", 0.282, 0, 0.3755], ["S", "2a", 0.5781, 0, 0.7058]], "relaxed_in": "r²SCAN+rVV10", "starting_structure": "a calculated one from the Alexandria database"}, "values": {"gap_slope_with_pressure_meV_per_GPa": -20.9, "gap_slope_with_log_volume_eV": 0.6, "least_direct_gap_slope_with_log_volume_eV": 0.76, "hydrostatic_bulk_modulus_GPa": 28.9}, "ground_state": {"method": "r²SCAN+rVV10", "program": "dft", "energy_above_hull_meV_per_atom": 18, "band_gap_eV": 0.62, "band_gap_with_spin_orbit_eV": 0.58, "magnetic_order": "none"}, "notes_on_the_results": {"notes": ["With 2% less and more volume (steps of 0.02 in ln V), and the shape and atoms relaxed, the pressure changes by +0.63 and −0.53 GPa, which is a bulk modulus of 28.9 GPa. Each 1% of volume changes a by 0.62%, b by 0.10% and c by 0.20%, and the angles too.", "The r²SCAN+rVV10 gap changes by −10 meV when squeezed and by +14 meV when stretched, so dE/d ln V is 0.60 eV and dE/dP is −20.9 meV per GPa.", "The least direct gap changes by −17 meV when squeezed and by +14 meV when stretched, so its dE/d ln V is 0.76 eV and its dE/dP is −26.3 meV per GPa.", "A slope of under 1 eV in the volume is within the method's error, so even its sign is unsure.", "The remaining notes are on the crystal's structure and ground state.", "At its size, the gap in r²SCAN+rVV10 is typically 20 to 40% too narrow, by our tests, and can be under half the real one."]}, "run_times": {"this_property": ["r²SCAN+rVV10 relaxation in a fixed cell, 9 runs (4 atoms, 450 k-points): from 4 s (1 step) to 15 s (5 steps) on 16 vCPUs, summing to 92 s.", "r²SCAN+rVV10 single point with band energies, 3 runs (4 atoms, 280 k-points): from 17 s (bands at 89 k-points) to 18 s (bands at 108 k-points) on 4 vCPUs (Intel Xeon), summing to 53 s.", "Together these used 28 vCPU-minutes."]}}